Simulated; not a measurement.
{"material": "amorphous SiO₂/largely crystalline HfO₂ with an oxide layer of V, at 10.9×10¹⁴ cations/cm²", "family": "thinner and thicker dipole layers between amorphous silica and largely crystalline hafnia", "design": {"dopant": "V", "codopant": null, "share": 50, "cations": 12}, "added_cations_1e14_per_cm2": {"V": 10.88}, "method": "Learned potentials made this structure. NEP89 quenched the two films, and PET-MAD relaxed them, and then, with every mass set to 25 u, melted the middle of the stack at 5000 K, held it at 3200 K for 4.5 ps, cooled it to 1400 K in 9 ps and then to 100 K, and relaxed it. r²SCAN at 500 eV (PAW, Γ point, dipole correction) then relaxed it for up to 12 steps, towards 0.12 eV/Å. Atoms tagged 0 stayed where the potentials put them, and those tagged 2 moved as one body. The undoped stacks' and crystalline oxides' values were calculated beforehand in the DFT code, with the same PAW files. A threshold shift is the vacuum step of a blank, which is the same stack with a layer of HfO₂, less this stack's. Each film's order is measured by the strongest Bragg peak of its outermost 12 cations, which is 1 in a perfect crystal. With only that many atoms, even a glass has a sizeable peak by chance. They are mostly atoms that are held during the melt, so either film can be less ordered nearer the layer. A cell counts only if a chain of bonds to oxygen joins the silica to the hafnia. By our own rule, a bond is within 1.25 times the sum of two covalent radii, or 3.1 Å for Ag, Cd, Hg, Tl, Pb, Bi and Po. This test wasn't applied to the blank's cells, or to those of the check against measurements. The blank's layer has as many cations as this one. What HSE06 adds to the blank is taken from a blank with eight.", "check_against_measurements": "At this dose the method failed its check. With La, Al and Y, mean shifts from the blank were 0.37 V off, where predicting no shift gives 0.29, though the three came out in the measured order. From the stack with no layer, which wasn't the check's zero, they were 0.20 V off. The measured values were interpolated or scaled from other doses, and the other elements and quantities are unchecked at this one. No measured shift was compared for V.", "limits": "There is no silicon channel, gate metal or fixed charge, and the layer was put at the interface by hand. The potentials have no explicit long-range electrostatics. PET-MAD's energies favour large dipoles more than r²SCAN's do, so it probably exaggerates differences between layers. The slab's free faces can set its gap. The melt's height is fixed by an assumed volume for each oxide, which the added thickness mostly repeats.", "zero_of_the_shifts": "The blank only adds HfO₂ to HfO₂, which should shift nothing, yet its vacuum step lies 0.41 ± 0.05 V from that of the stack with no layer, for an unknown cause. So the zero of these shifts is unsure by about that much, and those from the blank were mostly more negative than the measured ones.", "threshold_shift_of_all_cells_V": {"mean": -0.652, "standard_error": 0.079, "cells": 111, "mean_from_the_stack_with_no_layer": -0.259}, "r2SCAN": {"vacuum_step_hafnia_less_silica_eV": -1.319, "slab_gap_eV": 2.003, "highest_filled_state_shares": {"Si": 0.0, "O": 0.95, "Hf": 0.05, "V": 0.0}, "lowest_empty_state_shares": {"Si": 0.0, "O": 0.23, "Hf": 0.01, "V": 0.75}, "threshold_shift_V": -0.617, "largest_force_left_eV_per_angstrom": 0.077, "dopants": {"V": {"effective_coordination_number": 3.69, "oxygen_bond_angstrom": 1.719, "share_of_its_oxygens_on_Si": 0.29, "share_of_its_oxygens_on_Hf": 0.24}}, "strongest_Bragg_peak_of_the_outermost": {"Hf": 1.0, "Si": 0.61}, "fewest_bonds_to_cut_to_part_the_films": 4, "Si_O_Si_bridges": 43, "oxygens_on_one_Si": 11, "O_O_bonds": 0}, "structure_from_the_learned_potentials": {"cell_angstrom": [10.5, 10.5, 32.0], "elements": "Si O Si Si Si O O Si O O Si O O O O O Si O Si O O O O Si O Si Si O O O O Si O O O Si Si Si O O O Si Si Si Si O Si O O O O O O Si O O Si O O O O O O O O O Si O O Si O O Hf Hf O O O O Hf O Hf O O O O O O O Hf O O O O Hf Hf O O O Hf Hf O O Hf Hf O O O Hf O O O O O O O Hf Hf O Hf O O O O O O O O Hf O Hf O Hf Hf O O Hf O Hf O Hf O Hf Hf O O O O O V O O O V O O V O V O V O O O O O V V O O O O V V V V O O O O O O V O O O O", "tags": "000101000001100001110101011000110100001110110110101011000011010011101011212221211122111211212222122122212211221122212211112211121211211221221111111111111111111111111111111111111111111111", "positions_angstrom": [[4.517, 4.554, 6.329], [3.075, 4.313, 7.023], [4.161, 9.939, 6.347], [4.918, 7.158, 13.592], [8.043, 7.101, 6.412], [4.3, 0.581, 10.344], [4.951, 3.144, 5.673], [3.866, 0.668, 8.827], [1.1, 3.578, 8.69], [8.564, 9.489, 8.778], [5.426, 1.963, 6.69], [8.264, 10.189, 11.389], [9.74, 3.974, 13.215], [9.339, 2.092, 8.418], [1.422, 2.11, 6.582], [8.844, 5.83, 5.816], [1.598, 0.598, 7.163], [6.735, 9.415, 16.087], [3.914, 0.539, 11.878], [6.641, 8.51, 10.244], [9.036, 8.365, 6.474], [10.113, 5.761, 15.288], [6.899, 2.22, 7.255], [6.359, 4.814, 14.831], [2.257, 0.732, 8.641], [5.56, 7.408, 10.732], [8.186, 9.005, 10.267], [7.51, 6.721, 7.91], [4.508, 1.939, 8.044], [8.569, 0.456, 6.521], [3.364, 7.127, 13.085], [10.349, 7.811, 11.931], [5.689, 4.797, 7.436], [4.869, 2.561, 17.01], [2.621, 10.382, 6.127], [6.006, 6.187, 8.208], [9.541, 4.578, 6.531], [8.461, 1.982, 7.036], [3.996, 7.894, 10.624], [5.742, 6.106, 9.785], [9.289, 7.878, 10.7], [9.264, 9.726, 7.311], [9.365, 5.413, 13.872], [4.98, 9.283, 15.787], [1.624, 3.633, 7.136], [1.408, 7.717, 11.434], [9.276, 0.004, 12.632], [5.227, 0.574, 5.875], [5.853, 7.04, 12.269], [0.638, 4.596, 6.272], [7.78, 5.32, 14.234], [5.017, 7.252, 7.488], [5.272, 0.937, 12.694], [2.929, 8.07, 11.845], [9.304, 4.631, 8.165], [4.519, 5.859, 5.338], [5.155, 7.275, 5.861], [0.322, 10.137, 7.355], [3.155, 2.193, 14.984], [3.214, 9.623, 12.352], [6.736, 7.377, 5.477], [5.206, 5.883, 14.506], [4.384, 8.617, 5.44], [4.37, 9.854, 7.986], [9.928, 1.458, 12.334], [9.786, 3.518, 10.632], [9.299, 2.926, 12.061], [8.979, 3.137, 6.014], [9.904, 6.552, 12.843], [10.008, 3.449, 9.05], [6.01, 3.367, 14.154], [7.682, 2.715, 12.022], [3.635, 2.922, 25.141], [1.882, 6.468, 22.516], [8.878, 1.511, 24.656], [3.637, 1.549, 26.616], [1.888, 4.039, 24.839], [3.638, 0.12, 22.848], [0.136, 2.925, 25.137], [5.337, 10.358, 21.077], [5.388, 1.265, 22.529], [8.239, 5.712, 20.431], [5.384, 1.511, 24.655], [3.633, 6.809, 26.587], [10.413, 5.416, 22.373], [1.992, 5.038, 21.057], [5.286, 5.147, 20.952], [1.89, 9.296, 24.827], [5.387, 6.483, 22.542], [3.286, 6.068, 18.35], [7.136, 4.37, 26.66], [0.156, 7.851, 22.997], [3.632, 4.367, 26.662], [0.139, 8.179, 25.108], [5.384, 5.517, 26.225], [8.884, 4.036, 24.845], [8.906, 0.309, 20.551], [3.641, 9.605, 26.646], [8.888, 0.255, 26.233], [0.265, 9.073, 21.305], [5.383, 4.037, 24.85], [0.138, 4.37, 26.654], [7.138, 8.176, 25.112], [3.694, 3.944, 21.345], [0.135, 6.809, 26.579], [5.381, 6.764, 24.633], [5.385, 2.652, 21.06], [8.787, 6.657, 22.477], [5.393, 9.294, 24.83], [1.888, 6.769, 24.629], [5.173, 8.566, 14.323], [7.118, 7.926, 23.001], [7.133, 1.551, 26.617], [0.14, 9.607, 26.646], [0.137, 1.55, 26.607], [8.889, 1.447, 22.491], [3.64, 8.177, 25.109], [7.133, 6.81, 26.588], [7.0, 3.943, 21.165], [3.657, 5.36, 22.852], [1.774, 4.191, 16.838], [5.457, 7.877, 21.133], [8.88, 6.766, 24.63], [7.142, 9.606, 26.651], [7.176, 5.362, 22.678], [3.597, 2.648, 22.958], [0.016, 0.126, 22.657], [1.887, 5.517, 26.218], [8.871, 8.2, 21.15], [7.133, 2.923, 25.143], [0.186, 2.665, 22.958], [7.025, 9.194, 21.26], [8.885, 5.517, 26.22], [1.043, 0.603, 14.503], [7.268, 0.17, 22.632], [5.39, 0.255, 26.234], [1.891, 1.513, 24.654], [0.24, 3.871, 21.14], [8.888, 9.294, 24.828], [1.891, 0.255, 26.232], [8.688, 5.321, 17.39], [1.877, 1.162, 22.588], [3.663, 9.157, 21.308], [7.13, 2.672, 22.961], [7.808, 8.023, 14.04], [1.824, 2.477, 20.989], [3.527, 1.03, 19.588], [0.427, 4.253, 19.124], [2.542, 0.83, 14.094], [1.865, 7.801, 21.044], [6.116, 6.663, 18.564], [0.448, 1.45, 18.981], [1.775, 4.896, 18.236], [9.442, 8.237, 16.086], [5.011, 10.5, 17.04], [3.827, 1.4, 16.461], [6.794, 9.385, 19.1], [4.441, 7.299, 18.262], [6.505, 1.459, 18.561], [6.642, 3.22, 17.488], [0.064, 9.333, 19.175], [8.599, 0.029, 14.125], [8.881, 2.991, 21.077], [10.319, 9.254, 12.69], [0.712, 6.479, 17.635], [2.323, 1.96, 19.176], [9.777, 6.593, 16.817], [1.916, 10.276, 21.078], [7.056, 4.016, 18.984], [3.902, 8.523, 19.218], [3.668, 10.31, 15.211], [6.805, 10.487, 17.883], [9.733, 0.251, 19.002], [6.011, 2.595, 12.579], [8.238, 9.083, 15.109], [7.874, 2.623, 16.699], [3.613, 7.891, 22.951], [8.686, 7.427, 18.427], [3.037, 3.568, 19.097], [6.262, 4.626, 16.431], [2.43, 1.412, 17.366], [7.788, 6.099, 18.775], [5.113, 3.432, 11.599], [2.707, 1.484, 12.428], [4.441, 7.988, 16.66], [8.615, 0.153, 17.629]]}, "structure_after_r2SCAN": {"cell_angstrom": [10.5, 10.5, 32.0], "elements": "Si O Si Si Si O O Si O O Si O O O O O Si O Si O O O O Si O Si Si O O O O Si O O O Si Si Si O O O Si Si Si Si O Si O O O O O O Si O O Si O O O O O O O O O Si O O Si O O Hf Hf O O O O Hf O Hf O O O O O O O Hf O O O O Hf Hf O O O Hf Hf O O Hf Hf O O O Hf O O O O O O O Hf Hf O Hf O O O O O O O O Hf O Hf O Hf Hf O O Hf O Hf O Hf O Hf Hf O O O O O V O O O V O O V O V O V O O O O O V V O O O O V V V V O O O O O O V O O O O", "tags": "000101000001100001110101011000110100001110110110101011000011010011101011212221211122111211212222122122212211221122212211112211121211211221221111111111111111111111111111111111111111111111", "positions_angstrom": [[4.517, 4.554, 6.329], [3.075, 4.313, 7.023], [4.161, 9.939, 6.347], [5.031, 7.192, 13.668], [8.043, 7.101, 6.412], [4.294, 0.627, 10.351], [4.951, 3.144, 5.673], [3.866, 0.668, 8.827], [1.1, 3.578, 8.69], [8.564, 9.489, 8.778], [5.426, 1.963, 6.69], [8.406, 10.239, 11.398], [9.876, 4.048, 13.233], [9.339, 2.092, 8.418], [1.422, 2.11, 6.582], [8.844, 5.83, 5.816], [1.598, 0.598, 7.163], [6.878, 9.514, 16.15], [3.996, 0.578, 11.906], [6.758, 8.509, 10.335], [9.036, 8.365, 6.474], [10.14, 5.846, 15.355], [6.899, 2.22, 7.255], [6.482, 4.851, 14.881], [2.257, 0.732, 8.641], [5.662, 7.41, 10.784], [8.289, 9.035, 10.298], [7.51, 6.721, 7.91], [4.508, 1.939, 8.044], [8.569, 0.456, 6.521], [3.478, 7.182, 13.159], [10.472, 7.864, 11.962], [5.689, 4.797, 7.436], [5.102, 2.687, 17.05], [2.621, 10.382, 6.127], [6.006, 6.187, 8.208], [9.541, 4.578, 6.531], [8.461, 1.982, 7.036], [4.108, 7.916, 10.679], [5.795, 6.128, 9.799], [9.429, 7.939, 10.714], [9.264, 9.726, 7.311], [9.463, 5.478, 13.909], [5.133, 9.372, 15.873], [1.624, 3.633, 7.136], [1.532, 7.746, 11.489], [9.415, 0.065, 12.644], [5.227, 0.574, 5.875], [5.945, 7.052, 12.328], [0.638, 4.596, 6.272], [7.867, 5.357, 14.205], [5.017, 7.252, 7.488], [5.38, 0.983, 12.681], [3.051, 8.104, 11.902], [9.304, 4.631, 8.165], [4.519, 5.859, 5.338], [5.155, 7.275, 5.861], [0.322, 10.137, 7.355], [3.297, 2.318, 15.074], [3.335, 9.658, 12.389], [6.736, 7.377, 5.477], [5.305, 5.899, 14.565], [4.384, 8.617, 5.44], [4.37, 9.854, 7.986], [10.088, 1.513, 12.355], [9.805, 3.539, 10.635], [9.424, 2.974, 12.107], [8.979, 3.137, 6.014], [9.998, 6.626, 12.886], [10.008, 3.449, 9.05], [6.135, 3.376, 14.25], [7.815, 2.713, 12.149], [3.675, 3.136, 25.281], [1.92, 6.684, 22.651], [8.918, 1.726, 24.795], [3.677, 1.764, 26.755], [1.928, 4.254, 24.978], [3.686, 0.332, 22.967], [0.176, 3.14, 25.276], [5.383, 10.54, 21.217], [5.446, 1.462, 22.66], [8.32, 5.924, 20.522], [5.423, 1.726, 24.795], [3.673, 7.024, 26.726], [10.451, 5.637, 22.493], [2.037, 5.233, 21.2], [5.34, 5.34, 21.099], [1.93, 9.511, 24.967], [5.428, 6.677, 22.69], [3.36, 6.216, 18.457], [7.175, 4.585, 26.799], [0.186, 8.073, 23.131], [3.672, 4.582, 26.801], [0.178, 8.394, 25.247], [5.423, 5.732, 26.365], [8.924, 4.251, 24.984], [9.177, 0.528, 20.651], [3.681, 9.82, 26.785], [8.928, 0.47, 26.373], [0.284, 9.312, 21.452], [5.423, 4.252, 24.989], [0.177, 4.584, 26.794], [7.178, 8.391, 25.251], [3.747, 4.152, 21.481], [0.174, 7.024, 26.719], [5.421, 6.979, 24.773], [5.443, 2.845, 21.196], [8.841, 6.883, 22.629], [5.432, 9.509, 24.97], [1.927, 6.984, 24.769], [5.299, 8.584, 14.43], [7.151, 8.136, 23.137], [7.172, 1.766, 26.756], [0.179, 9.822, 26.785], [0.177, 1.765, 26.746], [8.957, 1.659, 22.631], [3.679, 8.392, 25.248], [7.172, 7.024, 26.727], [7.051, 4.14, 21.3], [3.699, 5.57, 22.984], [1.871, 4.29, 16.967], [5.481, 8.056, 21.271], [8.919, 6.981, 24.77], [7.182, 9.821, 26.79], [7.244, 5.576, 22.792], [3.631, 2.858, 23.084], [0.062, 0.34, 22.853], [1.927, 5.732, 26.358], [8.901, 8.407, 21.27], [7.172, 3.138, 25.282], [0.247, 2.896, 23.083], [7.036, 9.353, 21.391], [8.925, 5.732, 26.36], [1.219, 0.663, 14.634], [7.353, 0.385, 22.688], [5.43, 0.47, 26.374], [1.931, 1.728, 24.793], [0.291, 4.08, 21.274], [8.928, 9.509, 24.968], [1.931, 0.47, 26.371], [8.808, 5.43, 17.544], [1.92, 1.379, 22.728], [3.684, 9.364, 21.441], [7.178, 2.879, 23.096], [7.924, 8.086, 14.122], [1.842, 2.658, 21.09], [3.6, 1.203, 19.794], [0.52, 4.414, 19.235], [2.704, 0.936, 14.202], [1.895, 8.012, 21.189], [6.187, 6.817, 18.698], [0.606, 1.587, 18.976], [1.86, 5.044, 18.341], [9.584, 8.363, 16.126], [5.177, 10.614, 17.132], [4.034, 1.536, 16.533], [6.9, 9.533, 19.236], [4.522, 7.449, 18.395], [6.668, 1.596, 18.646], [6.842, 3.351, 17.617], [0.204, 9.457, 19.286], [8.733, 0.096, 14.134], [8.932, 3.196, 21.205], [10.452, 9.312, 12.712], [0.802, 6.608, 17.692], [2.427, 2.129, 19.298], [9.858, 6.707, 16.901], [1.94, 10.485, 21.234], [7.125, 4.201, 19.119], [3.98, 8.676, 19.346], [3.88, 10.434, 15.265], [6.952, 10.604, 17.99], [9.901, 0.382, 19.071], [6.137, 2.631, 12.661], [8.371, 9.175, 15.159], [8.146, 2.781, 16.929], [3.653, 8.104, 23.086], [8.764, 7.586, 18.418], [3.133, 3.74, 19.238], [6.465, 4.709, 16.486], [2.685, 1.553, 17.495], [7.876, 6.254, 18.874], [5.288, 3.528, 11.693], [2.822, 1.53, 12.513], [4.562, 8.12, 16.788], [8.741, 0.233, 17.718]]}, "notes_on_the_results": {"note": "This is one small cell. Its step scatters from cell to cell by 0.6 to 1.2 V, depending on the layer, so only the mean of many is a prediction. A state's shares are as the DFT code divides it among the atoms, and another division would give other shares. In 27 of the 111 cells in the mean, cutting 3 bonds or fewer would part the two films. The other 84 have a mean shift of −0.61 ± 0.08 V."}, "run_times": ["melt and quench of 2 cells with the learned potential PET-MAD, 64 runs (186 atoms): 2,496 to 8,073 s each on 4 vCPUs (AMD EPYC, Intel Xeon).", "r²SCAN relaxation, 127 runs (186 atoms): 136 to 1,476 s each on 16 vCPUs (AMD EPYC, Intel Xeon).", "HSE06 single point, 4 runs (186 atoms): 783 to 1,793 s each on 16 vCPUs (AMD EPYC, Intel Xeon)."]}